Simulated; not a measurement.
{"formula": "CdAs", "space_group": "Pbca", "property": "effective masses", "method": {"name": "r²SCAN without spin–orbit coupling or phonons, as the bare bands' conductivity masses, averaged over each edge's carriers at 300 K", "program": "The DFT code and BoltzTraP2 26.3.1", "known_error": "In our tests against HSE06 with spin–orbit coupling, r²SCAN's mean masses were 8% off for the electrons of 12 semiconductors and 13% off for the holes of nine, which were mostly too light."}, "notes": ["A carrier's mass is the harmonic mean over directions.", "The distance to the next band is the least at one k-point, among the states within 0.1 eV of the edge.", "Coordinates of k are in the reciprocal axes of the conventional cell."], "caution": "The crystal's structure or ground state is in some doubt; see the notes after the results.", "structure": {"cell": {"a": 6.038, "b": 7.852, "c": 8.086}, "sites": [["Cd", "8c", 0.0456, 0.1301, 0.1383], ["As", "8c", 0.1331, 0.5648, 0.9047]], "relaxed_in": "r²SCAN", "starting_structure": "a calculated one from the Materials Project"}, "values": {"electron_mass_mₑ": 0.24, "electron_masses_by_direction_mₑ": {"along a": 0.2, "along b": 0.23, "along c": 0.31}, "electron_density_of_states_mass_mₑ": 0.94, "effective_density_of_conduction_states_at_300_K_per_cm3": 2.3e+19, "conduction_bottom_at": "near k = (0.26, 0.19, 0.11)", "distance_to_the_next_conduction_band_eV": 0.47, "hole_mass_mₑ": 0.36, "hole_masses_by_direction_mₑ": {"along c": 0.22, "along a": 0.44, "along b": 0.65}, "hole_density_of_states_mass_mₑ": 0.81, "effective_density_of_valence_states_at_300_K_per_cm3": 1.8e+19, "valence_top_at": "near k = (0.44, 0, 0)", "distance_to_the_next_valence_band_eV": 0.0}, "ground_state": {"method": "r²SCAN", "program": "dft", "energy_above_hull_meV_per_atom": 11, "magnetic_order": "none"}, "notes_on_the_results": {"notes": ["The remaining notes are on the crystal's structure and ground state.", "In r²SCAN, a gap as narrow as this crystal's is often half the real one, or less."]}, "run_times": {"this_property": ["r²SCAN single point with band energies, 6 runs (16 atoms, 72 k-points): from 11 s (bands at 36 k-points) to 45 s (bands at 241 k-points) on 16 vCPUs (AMD EPYC), summing to 3.3 min.", "r²SCAN single point with band energies (16 atoms, 72 k-points, bands at 2 k-points): 23 s on 4 vCPUs (AMD EPYC).", "BoltzTraP2, band interpolation and Boltzmann transport (16 atoms, 5 bands, 666 irreducible k-points): 18 s on 4 vCPUs (AMD EPYC).", "Together these used 55 vCPU-minutes."]}}